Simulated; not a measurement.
{"formula": "La3Fe7Ga2", "space_group": "R-3m", "property": "magnetic ground state among collinear orders", "method": {"name": "r²SCAN", "program": "dft", "known_error": "On metals of V to Ni other than oxides and halides in our tests, it told rightly whether a magnet has a net moment or is an antiferromagnet in 82 of 96, made strong magnets' net moments 14% too large on average, and gave moments to 13 of 22 that have no magnetic order. Its competing phases and elements may have used any of our builds. Put on one zero, their energies agreed within 0.13 meV per atom in nine of ten, but about one magnetic run in fifty ended in another state."}, "notes": ["The moments are spins alone, and a site's is that within a sphere whose radius is about 0.4 of its atom's shortest bond.", "A label such as La2 counts that element's sites, in the structure's order.", "r²SCAN puts the magnetic metals Cr, Fe and Co too low in energy beside many of their compounds, so one that has been made can seem unstable, most of all where that element is among its competing phases.", "Plain r²SCAN's moments in the antiferromagnetic metals that we tested were about right where the measured ones are large, but 1 to 2 μB too high where those are about 2 μB or less. Plain r²SCAN also gives moments, small or large, to many metals that have no magnetic order."], "caution": "Some of these results are doubtful; see the notes after them.", "values": {"magnetic_order": "antiferromagnetic", "kind_of_order_is_decided_in_this_method": true, "net_moment_μB_per_formula_unit": 0.0, "site_moments_μB": {"La2": [0.45, -0.45], "Fe1": [2.79, -2.79], "Fe2": [2.66, -2.66]}, "list_of_orders": [{"order": "the ground state's order (spins opposed in none of the Fe2–Fe2 pairs at 2.52 Å, none of the Fe1–Fe2 pairs at 2.61 Å, none of the Fe2–Fe2 pairs at 2.83 Å and all at 4.16 Å)", "energy_meV_per_magnetic_atom": -6.4}, {"order": "parallel spins", "energy_meV_per_magnetic_atom": 0}, {"order": "spins opposed in none of the Fe2–Fe2 pairs at 2.52 Å, none of the Fe1–Fe2 pairs at 2.61 Å, 2/3 of the Fe2–Fe2 pairs at 2.83 Å and 2/3 at 4.16 Å", "energy_meV_per_magnetic_atom": 68}]}, "structure": {"cell": {"a": 5.356, "c": 25.332}, "sites": [["La", "3a", 0, 0, 0], ["La", "6c", 0, 0, 0.1408], ["Fe", "3b", 0, 0, 0.5], ["Fe", "18h", 0.1565, 0.8435, 0.4142], ["Ga", "6c", 0, 0, 0.3291]], "relaxed_in": "r²SCAN", "starting_structure": "a guess, made by putting other elements into a structure that a learned potential had relaxed, and scaling its cell"}, "ground_state": {"method": "r²SCAN", "program": "dft", "energy_above_hull_meV_per_atom": 236}, "notes_on_the_results": {"notes": ["By their coarse meshes of k-points, the list's energies can be several meV off.", "The crystal's relaxation moved far from the starting structure.", "Spins are parallel out to 2.84 Å, and opposed in all of the Fe2–Fe2 pairs at 4.10 Å and in none at 4.58 Å. The spins form (001) layers 2.2 to 4.1 Å apart, three up and three down.", "This is the lowest state found from 27 collinear starts. The list's distances and energies, per Fe, are from rougher runs with fewer k-points, on the structure relaxed from parallel spins. With the two compared states relaxed and with the full k-points, this state lies 9.2 meV per Fe below parallel spins. The list leaves out further states, from +68 up."]}}